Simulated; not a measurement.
{"formula": "PdSi", "space_group": "P4/nmm", "property": "orbital make-up of the electronic states", "method": {"name": "r²SCAN, with Löwdin's projections of the states", "program": "our DFT code", "known_error": "In our tests on 61 crystals, our DFT code and VASP agreed within 0.05 eV on a centre and 1 point on a share nine times in ten, but another choice of orbitals often changes a share by 10 to 60% of itself, and typically moves a centre by 0.1 eV, or by 0.3 for an early metal's d and 0.7 for a metal's p."}, "notes": ["Our DFT code projects the states on free atoms' orbitals, made orthogonal by Löwdin's method, and our own script averages over energy, so counts and shares are approximate.", "A shell's centre is the mean energy of the middle 80% of its filled states, over all its element's atoms, and its marks are the means around their 10% and 90% points. Its count includes its share of the bonds, so a formally empty shell has one too.", "Energies are from the Fermi level, and states are counted down to −12 eV, or −17 for Si 3p. A shell may have gaps between its marks, so its centre is a mean and needn't be a level. Weight in a distant band can pull a mark far out, and the centre too.", "Densities of states are of both spins, and are converged to about 5%, except beside narrow peaks and in dips. Those at the Fermi level are averaged over about 0.1 eV, so beside a steep edge they take in its tail.", "The rest of the states lies in shells that aren't named, such as most elements' outer s, or in no orbital, as between the atoms. Most metals' empty p shells aren't projected on, so their neighbours' counts and shares take in part of that weight."], "values": {"filled_shells": {"Pd 4d": {"electrons_per_atom": 9.2, "centre_eV": -4.73, "lower_mark_eV": -7.0, "upper_mark_eV": -2.8}, "Si 3p": {"electrons_per_atom": 2.7, "centre_eV": -4.88, "lower_mark_eV": -9.1, "upper_mark_eV": -1.4}}, "states_at_the_fermi_level_per_eV_per_atom": 0.23, "mean_states_per_eV_per_atom_in_ranges_from_the_fermi_level": {"−1.5 to 0 eV": 0.18, "−0.3 to 0 eV": 0.19, "0 to 0.3 eV": 0.27, "0 to 1.5 eV": 0.35}, "shares_at_the_fermi_level_percent": {"Si 3p": 48, "Pd 4d": 33, "the rest": 19}, "states_at_the_fermi_level_per_eV_per_atom_of_its_element": {"Pd 4d": 0.15, "Si 3p": 0.22}}, "structure": {"origin_choice": 2, "cell": {"a": 3.376, "c": 4.985}, "sites": [["Pd", "2c", 0.25, 0.25, 0.1666], ["Si", "2c", 0.25, 0.25, 0.6577]], "relaxed_in": "r²SCAN", "starting_structure": "a calculated one from the Alexandria database"}, "ground_state": {"method": "r²SCAN", "program": "our DFT code", "energy_above_hull_meV_per_atom": 60, "magnetic_order": "none"}, "notes_on_the_results": {"notes": ["Within 1.5 eV of the Fermi level the density of states, per eV and atom and averaged over about 0.1 eV, is highest (0.47) at +0.50 eV. Within 1.5 eV of the Fermi level it is lowest (0.15) at −0.80 eV.", "The remaining notes are on the crystal's structure and ground state.", "Another structure of this formula, a measured one (COD 1527349) in space group Pnma, lies 56 meV per atom below the crystal."]}, "run_times": {"this_property": ["Our DFT code, r²SCAN single point with density of states (4 atoms, 847 k-points, 4,693-point k-mesh for the density of states): 12 s on 4 vCPUs (AMD EPYC)."]}}